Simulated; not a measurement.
{"formula": "Cu7Ag", "space_group": "Fm-3m", "property": "plasma frequency and Fermi velocity", "method": {"name": "r²SCAN", "program": "The DFT code and BoltzTraP2 26.3.1", "known_error": "In our tests on 28 metals, its plasma frequencies missed the measured ones by 13% in the median and were mostly too high, most of all in the magnets Fe and FeSn, at 1.7 and 2.6 times the measured."}, "notes": ["BoltzTraP2 interpolated the bands from 84 irreducible k-points. The sums over the Fermi surface are at 300 K, without spin–orbit coupling. The plasma frequency is Drude's, unscreened. All electrons are taken to have one mean free path λ, which isn't calculated. Correlations that make electrons heavier are left out."], "structure": {"cell": {"a": 7.315}, "sites": [["Cu", "4a", 0, 0, 0], ["Cu", "24d", 0, 0.25, 0.25], ["Ag", "4b", 0.5, 0.5, 0.5]], "relaxed_in": "r²SCAN", "starting_structure": "an ordered model of a disordered alloy, made by putting other elements into a structure from the Materials Project or the Crystallography Open Database and relaxing it with the learned potential PET-OMat"}, "values": {"plasma_frequency_eV": 8.8, "rms_fermi_velocity_1e5_m_per_s": 11.2, "resistivity_times_mean_free_path_1e-16_ohm_m2": 7.57}, "ground_state": {"method": "r²SCAN", "program": "dft", "energy_above_hull_meV_per_atom": 71, "magnetic_order": "none"}, "notes_on_the_results": {"notes": ["The remaining notes are on the crystal's structure and ground state.", "Another structure of this formula, one from OQMD in space group Pmmm, lies 20 meV per atom below the crystal."]}, "run_times": {"this_property": ["r²SCAN single point with band energies, 2 runs (8 atoms, 432 k-points): 9 s (bands at 35 k-points) and 10 s (bands at 84 k-points) on 4 vCPUs (AMD EPYC).", "r²SCAN single point with band energies (8 atoms, 432 k-points, bands at 320 k-points): 10 s on 16 vCPUs (AMD EPYC).", "BoltzTraP2, band interpolation and Boltzmann transport, 2 runs (8 atoms, 4 bands): 15 s (84 irreducible k-points) and 16 s (35 irreducible k-points) on 4 vCPUs (AMD EPYC).", "Together these used 6.0 vCPU-minutes."]}}